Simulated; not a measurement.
{"step": "CH3N* → CH2N* + H*", "face": "Mo₅Si₃(110)", "about": "Part of a network of reactions for the thermal atomic layer deposition of Mo5Si3 on itself. The slab was cut from the crystal at rev-vdW-DF2's lattice (a = 9.661, c = 4.905 Å), and is 6.8 Å thick, with its lowest 39% of atoms held and Si outermost. In rev-vdW-DF2 it had the lowest surface energy of 18 endings of 3 low-index faces that aren't polar, each in its smallest cell, at chemical potentials midway between those of the film's equilibria with its two neighbouring solids. In rev-vdW-DF2's tests of this slab with Cl, CO and an adatom, a finer k-mesh than the energies' moved an energy of adsorption by up to 0.01 eV (0.7%), a wider cell (where the site was the same) by 0.010 eV (0.5%), and more held layers by 0.11 eV (5.8%), where the percentages are of those energies' mean size.", "method": "Plane-wave PAW DFT in our DFT code. rev-vdW-DF2 made the structures and vibrations, from starts that learned potentials proposed, and r²SCAN+rVV10, optB88-vdW and RPBE are single points on those structures. optB88-vdW is close kin to rev-vdW-DF2, so their agreement shows little, and RPBE has no dispersion, so it binds large fragments too weakly. A star marks what is adsorbed. Each fragment is alone in its cell on a clean face, where a film that grows is crowded and rough. Energies are electronic, with no zero-point energy unless they say so. The slab is Mo30Si24, with its lowest 21 atoms held, in a cell of 1.01 nm² by 22.5 Å, with a dipole correction. Its k-mesh is 2×2 shifted for structures and 3×3 for energies, which are extrapolated from a Gaussian smearing of 0.2 eV. Each energy had a search for lower electronic states. rev-vdW-DF2's also tested for a magnet, and the other methods have spin only where it found one. Wavenumbers are with the slab held still, so by the reduced mass the stretch of a bond to one of its atoms is too low, by up to about half where that atom is much the lighter. Reactants and products are each at their lowest found, and apart, from runs that aren't among those timed here. Atoms count as bonded within 1.22 times the sum of their covalent radii plus 0.1 Å, and hollows of different stacking aren't told apart.", "search": "The learned potential PET-MAD began 18 scans and 40 guesses with the bonds half made, and refined the lowest, which it also tried at 24 other places. Another learned potential climbed from 32 copies of the lowest tops. DFT tried 2 of the lowest paths, and a lower one may exist. Moves between sites and conformers are taken to be faster than the step. One calculator jumped between all these structures, which is the likely cause of any warning on its trajectory's energy.", "known_errors": ["Against 15 barriers of small molecules on Ru, Rh, Ir and NiAl, derived from measurements (three are those of functionals that match molecular beams, one of them RPBE), the mean absolute error was 0.41 eV (46% of the mean size) in rev-vdW-DF2, 0.50 (55%) in r²SCAN+rVV10, 0.35 (39%) in optB88-vdW and 0.16 (18%) in RPBE. On average rev-vdW-DF2 put the 7 from the gas 0.56 eV (77%) too low, the 5 splittings on the surface 0.29 eV (31%) too low and the 3 recombinations 0.28 eV (22%) too high. In rev-vdW-DF2, 29 differences between them of over 0.2 eV (0.87 on average) were 58% off, and 86% had the right sign. So rev-vdW-DF2 missed our pass mark (0.2 eV and 25%, with differences under 50% off and 85% right in sign). RPBE met it. Trends between faces are barely tested. No measured case had a halogen, a precursor or a large ligand, or was on Mo or a silicide.", "A random 162 steps were searched again on PET-MAD alone, about three times as hard and from another seed. In rev-vdW-DF2 its top was over 0.1 eV lower (about 14% of a typical barrier) in 24, and that much higher in 11. Only 10 of the lower ones were converged saddles that lead to the products, and those were at most 0.5 eV lower.", "As a test of the program alone, VASP made r²SCAN+rVV10 single points on the same structures for 1099 steps of smaller fragments without spin. Its barriers differed from our DFT code's by a mean 0.004 eV (0.6% of their mean size), and by at most 0.03."], "outcome": "The top is a saddle that was converged on DFT's forces, with a negative curvature along its mode. DFT relaxations from its two sides gave the structures before and after it. Those could stop at 0.05 eV/Å, so either may be a shelf and no true minimum.", "top_above_the_reactants_eV": {"rev-vdW-DF2": 1.06, "r²SCAN+rVV10": 1.09, "optB88-vdW": 1.14, "RPBE": 1.17, "range": "0.11 eV, 10% of their mean size (0.08 eV without RPBE)"}, "reaction_energy_eV": {"rev-vdW-DF2": 0.28, "r²SCAN+rVV10": 0.29, "optB88-vdW": 0.32, "RPBE": 0.39, "range": "0.11 eV, 34% of their mean size (0.04 eV without RPBE)", "signs": "agree"}, "rates": {"about": "By transition-state theory, at kT/h over the highest in free energy of the top and the two sides, with no tunnelling, diffusion or count of equivalent paths. Where two fragments meet, a constant is per site, and is to be multiplied by both coverages. The adsorbate's atoms vibrate harmonically on a rigid slab, with imaginary modes and those under 50 cm⁻¹ raised to that, which understates the entropy of what is loosely bound.", "°C": [200, 300, 400], "forward": {"rev-vdW-DF2_zero_point_change_to_the_top_eV": -0.14, "rev-vdW-DF2_prefactor_over_the_top_at_300_°C_per_s": "2.9e+12", "log10_rate_constant_per_s": {"rev-vdW-DF2": [2.6, 4.4, 5.6], "r²SCAN+rVV10": [2.3, 4.1, 5.4], "optB88-vdW": [1.8, 3.7, 5.0], "RPBE": [1.5, 3.4, 4.8], "range": [1.1, 1.0, 0.8], "range_without_RPBE": [0.8, 0.7, 0.6]}}, "backward": {"rev-vdW-DF2_zero_point_change_to_the_top_eV": -0.02, "rev-vdW-DF2_prefactor_over_the_top_at_300_°C_per_s": "8.2e+12", "log10_rate_constant_per_s": {"rev-vdW-DF2": [4.8, 6.2, 7.3], "r²SCAN+rVV10": [4.5, 6.0, 7.1], "optB88-vdW": [4.4, 5.9, 7.0], "RPBE": [4.8, 6.3, 7.3], "range": [0.4, 0.4, 0.3], "range_without_RPBE": [0.4, 0.3, 0.3]}}}, "in_rev-vdW-DF2": {"apart": {"CH3N*": "N to 2 Mo and 1 Si", "CH2N*": "C to 1 Mo; N to 2 Mo and 1 Si", "H*": "H to 2 Mo"}, "along_the_path": {"before": {"eV_against_the_top_on_the_structures_mesh": -1.03, "parting_C1–H4_Å": 1.1, "bonded": "N to 2 Mo and 1 Si"}, "top": {"eV_against_the_top_on_the_structures_mesh": 0.0, "parting_C1–H4_Å": 1.73, "bonded": "C to 1 Mo; H to 1 Mo; N to 2 Mo and 1 Si"}, "after": {"eV_against_the_top_on_the_structures_mesh": -0.13, "parting_C1–H4_Å": 2.28, "bonded": "C to 1 Mo; H to 1 Mo and 1 Si; N to 2 Mo and 1 Si"}}, "at_the_top": {"bonds_to_the_slab_Å": {"C1–Mo(s)": [2.31], "H4–Mo(s)": [1.77], "N5–Si(s)": [1.82], "N5–Mo(s)": [2.1, 2.17]}, "own_bonds_Å": {"C1–H2": 1.1, "C1–H3": 1.1, "C1–N5": 1.38}, "bader_charge_e": -1.26, "bader_charges_e": {"C1": 0.32, "H2": 0.05, "H3": 0.06, "H4": -0.15, "N5": -1.53}, "work_function_eV": {"clean": 4.92, "with_it": 4.47}, "d_band_centre_of_the_bonded_atoms_when_clean_eV": -0.32, "largest_move_of_a_slab_atom_Å": 0.27, "wavenumbers_cm-1": "763i 205 301 409 472 508 538 824 1027 1128 1214 1436 1713 2962 3051", "structure_Å": "C1 0.00 0.00 1.28; H2 -0.06 0.94 1.83; H3 0.17 -0.89 1.89; H4 1.68 -0.09 0.86; N5 -0.85 -0.16 0.20; Mo(s) 1.05 0.20 -0.77; Si(s) -1.85 0.94 -0.86; Mo(s) -0.97 -1.91 -0.97"}}, "run_times": ["a search for a fragment's poses with the learned potential PET-MAD (59 atoms): 140 s on 16 vCPUs (AMD EPYC).", "a search for a step's saddles with the learned potential PET-MAD (59 atoms): 1,065 s on 16 vCPUs (AMD EPYC).", "rev-vdW-DF2 search for a saddle and its ends in our DFT code, with the learned potential PET-MAD choosing the steps (59 atoms): 853 s on 16 vCPUs (Intel Xeon).", "rev-vdW-DF2 relaxation of a slab in our DFT code (54 atoms): 20 s on 16 vCPUs (AMD EPYC).", "rev-vdW-DF2 single point on a slab in our DFT code, with a search for lower electronic states, 3 runs (54 to 59 atoms): 14 to 142 s each on 16 vCPUs (AMD EPYC, Intel Xeon).", "r²SCAN+rVV10 single point on a slab in our DFT code, with a search for lower electronic states, 2 runs (54 to 59 atoms): 105 to 152 s each on 16 vCPUs (Intel Xeon).", "optB88-vdW single point on a slab in our DFT code, with a search for lower electronic states, 2 runs (54 to 59 atoms): 19 to 37 s each on 16 vCPUs (AMD EPYC).", "RPBE single point on a slab in our DFT code, with a search for lower electronic states, 2 runs (54 to 59 atoms): 16 to 36 s each on 16 vCPUs (AMD EPYC).", "searches for saddles and their ends with a learned potential, and not DFT (59 atoms): 38 s on one shared H100.", "rev-vdW-DF2 force constants of an adsorbate by finite differences in our DFT code (59 atoms): 362 s on 16 vCPUs (AMD EPYC)."]}